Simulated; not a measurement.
{"formula": "C17H12O5", "space_group": "P2_1", "property": "Bader charges", "method": {"name": "r²SCAN+rVV10, with Bader's analysis of the density", "program": "our DFT code", "known_error": "In our tests on over 100 crystals, our DFT code's and VASP's mean charges of an element differed by 0.01 e in the median, and by about 0.3 e at most, in perchlorates, where our DFT code's match a calculation with all the electrons."}, "notes": ["Sites are numbered by element in the order of the structure's list, and are given only where an element's atoms differ by 0.05 e or more.", "A Bader charge is not an oxidation state: in a salt it's usually smaller, and in an alloy it also counts how the atoms share the space.", "Our own script averages the atoms' charges, and gives any maximum of the density on a bond between two like atoms of a non-metal or metalloid to those atoms.", "The remaining notes are on the crystal's structure and ground state.", "In a crystal of molecules, the gap in r²SCAN+rVV10 was typically 35 to 45% narrower than by G₀W₀ in our tests."], "structure": {"cell": {"a": 5.156, "b": 19.329, "c": 6.603, "beta": 108.4}, "sites": [["C", "2a", 0.0128, 0, 0.4529], ["C", "2a", 0.0717, 0.8701, 0.6754], ["C", "2a", 0.0809, 0.4257, 0.2735], ["C", "2a", 0.108, 0.488, 0.3886], ["C", "2a", 0.1647, 0.9462, 0.4151], ["C", "2a", 0.1301, 0.2144, 0.8229], ["C", "2a", 0.1922, 0.8826, 0.5197], ["C", "2a", 0.1713, 0.1622, 0.9753], ["C", "2a", 0.2067, 0.4211, 0.1039], ["C", "2a", 0.3013, 0.7623, 0.7885], ["C", "2a", 0.2583, 0.21, 0.6669], ["C", "2a", 0.3348, 0.1058, 0.9705], ["C", "2a", 0.3523, 0.482, 0.0764], ["C", "2a", 0.3777, 0.5391, 0.1996], ["C", "2a", 0.4073, 0.8758, 0.2739], ["C", "2a", 0.4234, 0.1536, 0.6612], ["C", "2a", 0.4616, 0.1005, 0.8117], ["H", "2a", 0.0114, 0.5489, 0.6303], ["H", "2a", 0.007, 0.2591, 0.8304], ["H", "2a", 0.0767, 0.1658, 0.1001], ["H", "2a", 0.3032, 0.7264, 0.9157], ["H", "2a", 0.2633, 0.7345, 0.6381], ["H", "2a", 0.2319, 0.2506, 0.5488], ["H", "2a", 0.2926, 0.8518, 0.1225], ["H", "2a", 0.3621, 0.0656, 0.0898], ["H", "2a", 0.3739, 0.3771, 0.7016], ["H", "2a", 0.496, 0.7896, 0.8302], ["H", "2a", 0.4516, 0.48, 0.9552], ["H", "2a", 0.4776, 0.6504, 0.4607], ["O", "2a", 0.0813, 0.8095, 0.7779], ["O", "2a", 0.1942, 0.3697, -0.0113], ["O", "2a", 0.2576, 0.5424, 0.3541], ["O", "2a", 0.3089, 0.9457, 0.2764], ["O", "2a", 0.3525, 0.8397, 0.4453]], "relaxed_in": "r²SCAN+rVV10", "starting_structure": "a measured one from the Crystallography Open Database"}, "values": {"mean_charges_e": {"C": 0.29, "H": 0.08, "O": -1.16}, "charges_of_unlike_sites_e": {"C1": 0.07, "C2": 0.65, "C3": 0.0, "C4": 0.49, "C5": 0.53, "C6": -0.03, "C7": 0.52, "C8": -0.03, "C9": 1.01, "C10": 0.41, "C11": -0.04, "C12": -0.04, "C13": 0.01, "C14": 0.46, "C15": 0.9, "C16": -0.04, "C17": -0.01, "H1": 0.09, "H2": 0.1, "H3": 0.04, "H4": 0.04, "H5": 0.04, "H6": 0.07, "H7": 0.11, "H8": 0.06, "H9": 0.11, "H10": 0.1, "H11": 0.09, "H12": 0.07, "O1": -1.15, "O2": -1.21, "O3": -1.19, "O4": -1.13, "O5": -1.12}, "mean_basin_volumes_Å3": {"C": 9.5, "H": 6.3, "O": 13.9}}, "ground_state": {"method": "r²SCAN+rVV10", "program": "our DFT code", "energy_above_hull_meV_per_atom": 285, "magnetic_order": "none"}, "notes_on_the_results": {"notes": ["The remaining notes are on the crystal's structure and ground state.", "Its volume ends 8% smaller than in the measured structure from which it began. The calculation leaves out thermal and zero-point expansion."]}, "run_times": {"this_property": ["Our DFT code, r²SCAN+rVV10 single point with Bader charges (68 atoms, 60 k-points): 69 s on 16 vCPUs (Intel Xeon)."]}}